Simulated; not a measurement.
{"formula": "KBeInF4", "space_group": "P2_1/m", "property": "relaxed structure and formation energy", "method": {"name": "r²SCAN+rVV10", "program": "dft", "known_error": "On layered crystals in our tests, it missed measured formation enthalpies by 0.08 eV per atom and volumes by 1.9% on average; but in 131 F-rich crystals, r²SCAN+rVV10, mostly without a U, made every volume smaller than the measured one, by 6% on average. Its competing phases and elements may have used any of our builds. Put on one zero, their energies agreed within 0.13 meV per atom in nine of ten, but about one magnetic run in fifty ended in another state."}, "notes": ["The hull is built from a list of measured and predicted phases of these elements, in the same method. Most of those were relaxed by a learned potential and then loosely by DFT, which in a few left the potential's cell as it was.", "A label such as F1 counts that element's sites, in the structure's order.", "The formation energy is relative to bcc K, hcp Be, fcc In and F₂ molecules.", "Our list of phases has no other structure of this formula, so none was compared.", "The gap of a halide in r²SCAN+rVV10 is typically 25 to 35% too narrow, by our tests."], "caution": "Some of these results are doubtful; see the notes after them.", "values": {"formation_energy_eV_per_atom": -2.941, "energy_above_hull_meV_per_atom": 49, "cohesive_energy_eV_per_atom": 4.51, "band_gap_eV": 1.45, "gap_is_direct": true, "least_direct_gap_eV": 1.45, "density_g_per_cm3": 3.74, "volume_Å3_per_atom": 15.17, "magnetic_order": "none", "dimensions_of_bonding": 3, "is_polar": false, "nearest_neighbours_Å": {"Be–F": 1.53, "In–F": 2.39, "K–F": 2.6}, "neighbours": {"K": "9 F at 2.60 to 3.26 Å and 1 Be at 3.23 Å", "Be": "4 F (1 at 1.53, 1 at 1.54 and 2 at 1.58 Å) [BeF₄ tetrahedron, angles 100 to 111°]", "In": "5 F (2 at 2.39, 1 at 2.54 and 2 at 2.70 Å)", "F1": "1 Be at 1.54 Å, 1 In at 2.54 Å and 3 K (1 at 2.65 and 2 at 3.26 Å)", "F2": "1 Be at 1.53 Å and 4 K (1 at 2.64, 1 at 2.71 and 2 at 3.01 Å)", "F3": "1 Be at 1.58 Å, 2 In at 2.39 and 2.70 Å and 1 K at 2.60 Å"}, "shortest_distances_of_other_pairs_Å": {"Be–In": 3.04, "In–In": 3.17, "K–K": 3.51, "K–In": 3.78}, "lowest_mixture_of_other_formulas": [{"formula": "KBeInF6", "space_group": "P2_1/m", "share_of_atoms": 0.429, "formation_energy_eV_per_atom": -3.189, "structure_is_by_analogy": true}, {"formula": "KBe2F5", "space_group": "C2", "share_of_atoms": 0.254, "formation_energy_eV_per_atom": -3.455, "structure_is_by_analogy": true}, {"formula": "K2BeF4", "space_group": "Pnma", "share_of_atoms": 0.222, "formation_energy_eV_per_atom": -3.36, "structure_is_from": "the Materials Project"}, {"formula": "In", "share_of_atoms": 0.095}], "energy_above_that_mixture_meV_per_atom": 49}, "structure": {"cell": {"a": 4.698, "b": 5.53, "c": 8.247, "beta": 97.66}, "sites": [["K", "2e", 0.1567, 0.25, 0.1084], ["Be", "2e", 0.4628, 0.25, 0.78], ["In", "2e", 0.8364, 0.25, 0.5058], ["F", "2e", 0.1368, 0.25, 0.7855], ["F", "2e", 0.6289, 0.25, 0.952], ["F", "4f", 0.4458, 0.5304, 0.3244]], "relaxed_in": "r²SCAN+rVV10", "before_relaxation": {"source": "a calculated one from the Alexandria database", "space_group": "P2_1/m", "cell": {"a": 5.058, "b": 6.065, "c": 8.713, "beta": 106.05}, "sites": [["K", "2e", 0.2476, 0.25, 0.0761], ["Be", "2e", 0.5378, 0.25, 0.7777], ["In", "2e", 0.8495, 0.25, 0.521], ["F", "2e", 0.2242, 0.25, 0.7661], ["F", "2e", 0.7016, 0.25, 0.9577], ["F", "4f", 0.38, 0.5443, 0.3106]]}}, "notes_on_the_results": {"notes": ["DFT reaches this structure both by itself and after a learned potential has taken the relaxation's first steps. No distortion of lower symmetry was looked for, except any that an order of spins or orbitals brings, so the crystal may be unstable against one.", "The crystal's relaxation moved far from the starting structure.", "Through its 4 F, Be shares an edge with 1 In, and corners with 3 In. Through its 5 F, In shares edges with 1 Be and 2 In, and corners with 3 Be. That count leaves out K.", "The crystal's strongest bonds, judged by their lengths, formed layers before its relaxation, and now form a three-dimensional network. A bond that joins them, In–F, has shortened from 3.13 to 2.70 Å.", "No moments survive from a start with parallel spins.", "The band gap is direct, at Γ. The valence bands are as high at the zone-boundary point k = (0, 0, 0.5), to within 0.01 eV. Here k is in the reciprocal axes of the conventional cell."]}, "run_times": {"relaxation_and_ground_state": ["The learned potential PET-MAD, first guess at the structure, which DFT may not use (14 atoms): 14 s on 4 vCPUs (Intel Xeon).", "r²SCAN+rVV10 single point, 2 runs (14 atoms, spin-polarised): 22 s (40 k-points) and 23 s (36 k-points) on 4 vCPUs (Intel Xeon).", "r²SCAN+rVV10 single point (14 atoms, 200 k-points): 5 s on 16 vCPUs (AMD EPYC).", "r²SCAN+rVV10 relaxation, 4 runs (14 atoms): from 6 s (24 k-points, 9 steps) to 13 s (40 k-points, 11 steps) on 16 vCPUs, summing to 36 s.", "r²SCAN+rVV10 single point with band energies (14 atoms, 40 k-points, bands at 99 k-points): 11 s on 16 vCPUs (AMD EPYC).", "r²SCAN+rVV10 single point with band energies (14 atoms, 40 k-points, bands at 20 k-points): 14 s on 4 vCPUs (Intel Xeon).", "Together these used 19 vCPU-minutes."]}}